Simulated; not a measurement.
{"formula": "MoF4", "space_group": "P4_2/mnm", "property": "relaxed structure and formation energy", "method": {"name": "r²SCAN+U+rVV10 (U = 2.7 eV on Mo)", "program": "dft", "known_error": "On oxides and halides with a U in our tests, it missed measured formation enthalpies by 0.03 eV per atom and volumes by 2% on average; but in 131 F-rich crystals, r²SCAN+rVV10, mostly without a U, made every volume smaller than the measured one, by 6% on average. Its competing phases and elements may have used any of our builds. Put on one zero, their energies agreed within 0.13 meV per atom in nine of ten, but about one magnetic run in fifty ended in another state."}, "notes": ["A learned potential took the relaxation's first steps, and DFT finished it. No distortion of lower symmetry was looked for, except any that an order of spins or orbitals brings, so the crystal may be unstable against one.", "The hull is built from a list of measured and predicted phases of these elements, in the same method. Most of those were relaxed by a learned potential and then loosely by DFT, which in a few left the potential's cell as it was.", "The energies of the metals with a U, and of O₂, F₂ and Cl₂, each have a shift that is fitted to measured formation enthalpies.", "In our tests on fluorides of Cr and Co, the method favoured the metal's higher valence by about 0.2 eV per metal atom, which bears on the energy above the hull.", "A label such as F1 counts that element's sites, in the structure's order.", "The formation energy is relative to Mo's fitted energy and F₂'s fitted energy.", "Its gap is called direct or indirect in the zone of the magnetic cell, which is twice as large as the crystal's primitive cell and folds its bands.", "r²SCAN+U+rVV10 can choose the wrong magnetic order, or give one to a crystal that really has none."], "caution": "Some of these results are doubtful; see the notes after them.", "structure": {"cell": {"a": 8.07, "c": 4.067}, "sites": [["Mo", "4f", 0.149, 0.149, 0], ["F", "4g", 0.1051, 0.8949, 0], ["F", "4g", 0.3597, 0.6403, 0], ["F", "8i", 0.1253, 0.3753, 0]], "relaxed_in": "r²SCAN+U+rVV10 (U = 2.7 eV on Mo)", "before_relaxation": {"source": "a guess, made by putting other elements into another crystal's structure, and relaxing or resizing it with learned potentials", "space_group": "P4_2/mnm", "cell": {"a": 8.596, "c": 3.988}, "sites": [["Mo", "4f", 0.1414, 0.1414, 0], ["F", "4g", 0.0955, 0.9045, 0], ["F", "4g", 0.3615, 0.6385, 0], ["F", "8i", 0.0943, 0.348, 0]]}}, "values": {"formation_energy_eV_per_atom": -2.655, "energy_above_hull_meV_per_atom": 32, "band_gap_eV": 2.35, "gap_is_direct": true, "least_direct_gap_eV": 2.35, "density_g_per_cm3": 4.31, "volume_Å3_per_atom": 13.24, "magnetic_order": "antiferromagnetic", "kind_of_order_is_decided_in_this_method": true, "net_moment_μB_per_formula_unit": 0.0, "dimensions_of_bonding": 1, "is_polar": false, "nearest_neighbours_Å": {"Mo–F": 1.84}, "neighbours": {"Mo": "6 F (2 at 1.84, 2 at 2.04 and 2 at 2.08 Å) [MoF₆ octahedron, uneven bonds, angles 70 to 102°]", "F1": "2 Mo at 2.08 Å (110° apart)", "F2": "2 Mo at 2.04 Å (174° apart)", "F3": "1 Mo at 1.84 Å"}, "shortest_distances_of_other_pairs_Å": {"Mo–Mo": 3.4}, "lowest_mixture_of_other_formulas": [{"formula": "MoF5", "space_group": "C2/m", "share_of_atoms": 0.6, "formation_energy_eV_per_atom": -2.616, "structure_is_from": "the Materials Project"}, {"formula": "MoF3", "space_group": "R-3c", "share_of_atoms": 0.4, "formation_energy_eV_per_atom": -2.793, "structure_is_from": "the Materials Project"}], "energy_above_that_mixture_meV_per_atom": 32}, "notes_on_the_results": {"notes": ["Through its 6 F, Mo shares an edge with 1 Mo, and corners with 2 Mo (Mo–F–Mo 174°).", "The strongest bonds, judged by their lengths, form chains, and the shortest contact between those is F–F at 2.85 Å.", "Another structure of this formula, one built by analogy with a form of CrF₄, in space group C2/c, lies 18 meV per atom below the crystal. That structure has a formation energy of −2.673 eV per atom and 13.1 Å³ per atom, and is listed with 40 atoms in its primitive cell. On its own mesh of k-points, that structure's gap is 2.2 eV in r²SCAN+U+rVV10 (a full calculation may find another magnetic order, and a gap that differs by about 1 eV).", "Occupations of the d shells' natural orbitals, out of 1 for each spin, with U = 2.7 eV on Mo: Mo, majority 0.97 × 2, 0.31, 0.25, 0.24 and minority 0.28, 0.24, 0.20, 0.15, 0.14.", "The electrons with a U may settle in several states, and this is the lowest that a search found in this cell.", "A U works against bonds between atoms of Mo or W, and favours moments in their place. In our tests the U stretched the Mo–Mo pairs of four halides 0.6 to 0.7 Å beyond their measured lengths, which r²SCAN alone missed by 0.2 to 0.3. It stretched two other crystals' by 0.2, and left several as they were. In this crystal, atoms of Mo or W have moments, and their polyhedra share edges or faces. Not all such neighbours really bond. But if these do, their moments, their couplings and the gap may be false, and a form with shorter bonds may be more stable.", "The gap in r²SCAN+U+rVV10 may be too narrow, but a U on Mo or W can also open a gap in a crystal that is really a metal."]}, "run_times": {"relaxation_and_ground_state": ["The learned potential PET-MAD, first guess at the structure, which DFT may not use (20 atoms): 16 s on 4 vCPUs (AMD EPYC).", "r²SCAN+U+rVV10 single point, 8 runs (20 atoms): from 14 s (32 k-points, light settings) to 29 s (32 k-points, spin-polarised, light settings) on 4 vCPUs (Intel Xeon), summing to 2.9 min.", "r²SCAN+U+rVV10 single point, 10 runs (40 atoms, spin-polarised, light settings): from 12 s (16 k-points) to 21 s (3×3×3 k-mesh) on 16 vCPUs (Intel Xeon), summing to 2.7 min.", "r²SCAN+U+rVV10 search for the lowest filling of the orbitals, 2 runs (spin-polarised, light settings): 43 s (40 atoms, 4 k-points) and 6.6 min (20 atoms, 8 k-points) on 4 vCPUs (Intel Xeon).", "r²SCAN+U+rVV10 relaxation, 4 runs (spin-polarised): from 24 s (20 atoms, 160 k-points, 2 steps) to 71 s (40 atoms, 5×5×5 k-mesh, 2 steps) on 16 vCPUs (Intel Xeon), summing to 3.0 min.", "r²SCAN+U+rVV10 single point with band energies, 2 runs (40 atoms, 5×5×5 k-mesh, spin-polarised): 1.9 min (bands at 33 k-points) and 2.1 min (bands at 52 k-points) on 16 vCPUs (Intel Xeon).", "Together these used 3.3 vCPU-hours."]}}